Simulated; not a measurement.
{"property": "XPS core-level shifts at a defect", "host": "4H-SiC", "formula": "SiC", "space_group": "P6_3mc", "defect": "B on a site of Si next to an interstitial H", "symbol": "B_Si–H_i(0)", "charge": 0, "series": ["Core-level shifts of B in 4H-SiC", "Core-level shifts of the host's atoms around a guest on a site of Si next to an interstitial H in 4H-SiC"], "method": "Every value is calculated by DFT, and not measured, in the plane-wave PAW program VASP 6.6.1. The cell has 160 sites, on a lattice from r²SCAN in our DFT code, with one mean-value k-point, a cutoff of 410 eV and the PAW files B_GW, C, H and Si_GW. The start is the lowest state of this charge in an earlier search of many sites, shapes and spins, in r²SCAN and HSE06. Its relaxation is in the meta-GGA r²SCAN, as a closed shell. That state's bonds, charges and core levels are used to choose at most three atoms, within 5.5 Å of the defect. On that structure, r²SCAN, the screened hybrid HSE06 and the GGA PBEsol give each one's binding energy as the difference of two total energies (ΔSCF), without and with a whole core hole. Its electron leaves the cell, the valence electrons relax, and the atoms and the other core electrons are held. The hole has no spin, and there is no spin–orbit coupling. Such an energy holds a constant of the PAW file, so only its shift is given, from a reference in the same supercell. Our own code aligns each cell with the perfect one by its far atoms' core levels, and takes out the potential of a charged defect's images, as Kumagai and Oba's point charges (Phys. Rev. B 89, 195205) in the crystal's calculated static permittivity. Bader charges are from critic2, with the smooth valence density summed in the whole density's basins, so they can differ from all-electron ones. The warm-ups start from neutral atoms' density, which in a charged cell draws a harmless warning from VASP's mixer (BRMIX).", "definitions": "A positive shift is to a higher binding energy. It's that between two peaks of one sample, with one Fermi level, in the limit of few defects. A defect that moves the Fermi level also moves all the peaks together, which isn't counted. A charged defect's own potential is counted, with no screening by free carriers or by a nearby defect of the other sign. The initial-state part is from the Kohn–Sham core level in the ground state, and the screening part is the rest, which is negative where the electrons screen the hole better than at the reference. The final state is the one that an SCF with a closed shell reached, and there are no satellites, widths or intensities. Few atoms lie beside a dilute defect, so a shift doesn't show that its peak could be seen. A small v is a vacancy.", "lab_check": "This method missed its lab check, whose mark was a mean miss of 25%. On 36 shifts of a host's atom with one or two known bonds changed, r²SCAN's mean miss was 0.63 eV, or 56% of the measured shifts' mean size (59% in HSE06 and 52% in PBEsol). Of the 34 that were measured at 0.3 eV or more, it gave 33 the right sign and 1 almost no shift, but it gave the smaller shift of Si–H in silicon the wrong sign. All are lines of O, C, Si, Ge or As, so no metal's line was checked, and none was measured at a lone defect in a bulk crystal. They are of the same bond at a surface, at an interface or in a film, where its strain, screening and charge differ. Our shift was too large in 13 of the 14 where our defect was charged (mostly O–H), and too small in 15 of the 22 where it was neutral. On 6 shifts between two forms of a guest, mostly in heavily doped or implanted samples, r²SCAN's mean miss was 2.55 eV (89%), with every sign right. Most of that miss is from two shifts in SiO₂ between forms of opposite charge, which it made about 2.5 times too large.", "known_error": "In our tests in r²SCAN, a cell about twice as large moved 35 shifts at 16 charged defects by a mean 0.02 eV (1.5% of their mean size) and at most 0.08, and 12 shifts at 6 neutral ones by a mean 0.04 eV (6%) and at most 0.15, at a deep defect in silicon. A cutoff of 600 eV with harder PAW files for the light elements moved 20 shifts by a mean 0.01 eV (0.7%). Like atoms' core levels in the perfect cells differ by up to 0.04 eV, and mostly by under 0.01, so a shift of under 0.1 eV means little. Searching 61 defects again, with three times the random moves, found a lower state at 7 of their 183 stable charges (4%).", "notes": ["H has no core level.", "In our test on one pair of gas molecules, the frozen core of this PAW file for B made the B 1s shift 7% larger than all-electron ΔSCF's in PySCF.", "In the lab check, r²SCAN gave this defect's C with 1 H at 1.09 Å and 3 Si at 1.86 Å a 1s shift of +0.05 eV from the host's mean line."], "lines": [{"line": "B 1s", "atom": "B2", "which": "the defect's own B", "neighbours_in_r²SCAN": "3 C at 1.65 Å", "Bader_charge_in_r²SCAN_e": 1.75, "against": "the line of B_Si(-1) in the same crystal", "shift_eV": {"r²SCAN": 1.07, "HSE06": 1.18, "PBEsol": 0.96}, "agreement_between_methods": "The three methods agree on the sign. They span 0.22 eV, or 21% of their mean size.", "parts_in_r²SCAN_eV": {"initial_state": 0.94, "screening": 0.13}, "alignment_and_images_included_in_r²SCAN_eV": 0.35, "reference_sites_in_r²SCAN": [{"neighbours": "4 C at 1.77 to 1.78 Å", "Bader_charge_e": 1.7}]}, {"line": "C 1s", "atom": "C3", "which": "a C that is bonded to H, and is on or near a site of its own, 1.1 Å from the nearest part of the defect", "neighbours_in_r²SCAN": "1 H at 1.09 Å and 3 Si at 1.86 Å", "Bader_charge_in_r²SCAN_e": -2.03, "against": "the line of C on the same kind of site in the perfect crystal", "shift_eV": {"r²SCAN": 0.07, "HSE06": 0.05, "PBEsol": 0.0}, "shift_from_the_mean_line_of_all_its_sites_eV": {"r²SCAN": 0.05, "HSE06": 0.03, "PBEsol": -0.02}, "agreement_between_methods": "The three methods agree that it's within 0.1 eV of zero. They span 0.07 eV.", "parts_in_r²SCAN_eV": {"initial_state": -0.02, "screening": 0.09}, "alignment_and_images_included_in_r²SCAN_eV": -0.06, "reference_sites_in_r²SCAN": [{"is_this_atom's": true, "share": 0.5, "neighbours": "4 Si at 1.88 to 1.90 Å", "Bader_charge_e": -2.73, "shift_from_the_mean_eV": -0.03}, {"share": 0.5, "neighbours": "4 Si at 1.89 Å", "Bader_charge_e": -2.73, "shift_from_the_mean_eV": 0.03}]}, {"line": "C 1s", "atom": "C5", "which": "of the C at and around the defect, the one with the largest initial-state shift, which is on or near a site of its own, 1.6 Å from the nearest part of the defect", "neighbours_in_r²SCAN": "1 B at 1.65 Å and 3 Si at 1.90 to 1.92 Å", "Bader_charge_in_r²SCAN_e": -2.6, "against": "the line of C on the same kind of site in the perfect crystal", "shift_eV": {"r²SCAN": 0.15, "HSE06": 0.16, "PBEsol": 0.15}, "shift_from_the_mean_line_of_all_its_sites_eV": {"r²SCAN": 0.18, "HSE06": 0.19, "PBEsol": 0.17}, "agreement_between_methods": "The three methods agree on the sign. They span 0.01 eV, or 7% of their mean size.", "parts_in_r²SCAN_eV": {"initial_state": 0.18, "screening": -0.03}, "alignment_and_images_included_in_r²SCAN_eV": -0.06, "reference_sites_in_r²SCAN": [{"share": 0.5, "neighbours": "4 Si at 1.88 to 1.90 Å", "Bader_charge_e": -2.73, "shift_from_the_mean_eV": -0.03}, {"is_this_atom's": true, "share": 0.5, "neighbours": "4 Si at 1.89 Å", "Bader_charge_e": -2.73, "shift_from_the_mean_eV": 0.03}]}], "structure_in_r²SCAN": {"shape": "One H lies between the sites, with 1 C at 1.09 Å. One B lies 0.52 Å from a 4-fold site of Si, with 1 H at 1.57 Å and 3 C at 1.65 Å. Those two atoms are 1.57 Å apart. The site of Si that holds B is of kind 2 of 2, which has 4 C at 1.89 to 1.90 Å in the perfect crystal.", "largest_force_eV_per_Å": 0.02, "triplet_above_the_closed_shell_at_this_structure_and_k_point_eV": 2.83, "nearest_and_most_shifted_atoms": {"columns": "atom, x, y and z (Å from the defect's middle), Bader charge (e), and initial-state shift (eV; B 1s, C 1s and Si 2p) from its own site in the perfect crystal, or for one of the defect's own atoms from its reference", "rows": ["H1 0.004 0.004 0.783 -0.07 –", "B2 -0.004 -0.004 -0.783 +1.75 +0.94", "C3 -0.002 -0.002 1.875 -2.03 -0.02", "C4 1.419 0.816 -0.923 -2.60 +0.16", "C5 -1.425 0.819 -0.924 -2.60 +0.18", "C6 -0.002 -1.647 -0.925 -2.60 +0.17", "Si7 1.560 0.898 2.314 +2.75 -0.12", "Si8 -1.564 0.898 2.309 +2.76 -0.12", "Si9 -0.002 -1.806 2.310 +2.76 -0.12", "Si10 -1.535 0.879 -2.819 +2.73 +0.01", "Si11 1.530 0.880 -2.818 +2.73 +0.01", "Si12 -0.002 -1.775 -2.819 +2.73 +0.00", "Si13 -1.521 -2.614 -0.280 +2.71 +0.03", "Si14 -3.024 -0.012 -0.280 +2.71 +0.03", "Si15 3.016 -0.013 -0.276 +2.70 +0.04", "Si16 1.500 2.615 -0.277 +2.71 +0.04", "C17 -3.065 3.533 -0.897 -2.72 +0.07", "C18 1.529 -4.425 -0.897 -2.72 +0.07"]}, "references": {"B_Si(-1)": "One B lies on a 4-fold site of Si, with 4 C at 1.77 to 1.78 Å. The site of Si that holds B is of kind 2 of 2, which has 4 C at 1.89 to 1.90 Å in the perfect crystal."}, "primitive_cell_Å": ["3.0779 0.0000 0.0000", "-1.5390 2.6655 0.0000", "0.0000 0.0000 10.0772"], "supercell_matrix": [[0, 4, 0], [2, -1, -1], [-5, -2, 0]], "nearest_image_Å": 12.3}, "run_times": ["r²SCAN relaxation in VASP, with core levels, a triplet's single point and Bader charges (161 atoms): 501 s on 16 vCPUs (AMD EPYC).", "r²SCAN relaxation of the perfect cell in VASP, with core levels and Bader charges (160 atoms): 369 s on 16 vCPUs (AMD EPYC).", "r²SCAN relaxation in VASP, with core levels and a triplet's single point (160 atoms): 277 s on 16 vCPUs (AMD EPYC).", "r²SCAN single point in VASP, and its Bader charges in critic2, 3 runs (160 to 161 atoms): 198 to 231 s each on 16 vCPUs (AMD EPYC).", "r²SCAN single points without a core hole and with each, in VASP, from a semilocal warm-up, 3 runs (160 to 161 atoms): 444 to 864 s each on 16 vCPUs (AMD EPYC, Intel Xeon).", "HSE06 single point without a core hole, in VASP, from a semilocal warm-up, 3 runs (160 to 161 atoms): 400 to 651 s each on 16 vCPUs (AMD EPYC).", "HSE06 single point with a core hole, in VASP, from a semilocal warm-up, 6 runs (160 to 161 atoms): 471 to 755 s each on 16 vCPUs (AMD EPYC).", "PBEsol single points without a core hole and with each, in VASP, from a semilocal warm-up, 3 runs (160 to 161 atoms): 192 to 296 s each on 16 vCPUs (AMD EPYC).", "PBEsol single point without a core hole, in VASP, from a semilocal warm-up (160 atoms): 72 s on 16 vCPUs (AMD EPYC)."]}